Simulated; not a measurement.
{"material": "amorphous SiO₂/largely crystalline HfO₂ with an oxide layer of 75% W and 25% Yb", "family": "dipole layers between amorphous silica and largely crystalline hafnia", "design": {"dopant": "W", "codopant": "Yb", "share": 25}, "added_cations_1e14_per_cm2": {"W": 5.44, "Yb": 1.81}, "method": "Learned potentials made this structure. NEP89 quenched the two films, and PET-MAD relaxed them, and then, with every mass set to 25 u, melted the middle of the stack at 5000 K, held it at 3200 K for 4.5 ps, cooled it to 1400 K in 9 ps and then to 100 K, and relaxed it. r²SCAN in VASP at 420 eV (PAW, Γ point, dipole correction) then relaxed it for up to 12 steps, towards 0.12 eV/Å. Atoms tagged 0 stayed where the potentials put them, and those tagged 2 moved as one body. A threshold shift is the vacuum step of a blank, which is the same stack with a layer of HfO₂, less this stack's. The learned potential is poor for open 4f shells, so it melted Lu in place of Yb, and only the DFT relaxation tells the two apart. There Yb is trivalent, with its 4f electrons held in the core, so their levels are left out of the gap. Our DFT code has no PAW file of Eu, Gd or Yb with 4f in the core, so VASP calculated these cells. The undoped ones are our DFT code's.", "check_against_measurements": "This method missed its check: for six elements, differences between mean shifts were 0.32 V off, where 0.25 was allowed and predicting no change gives 0.44. That supports a large change's direction, and not its size. The other quantities are unchecked. No measured shift was compared for W. No measured shift was compared for Yb.", "limits": "There is no silicon channel, gate metal or fixed charge, and the layer was put at the interface by hand. The potentials have no explicit long-range electrostatics. PET-MAD's energies favour large dipoles more than r²SCAN's do, so it probably exaggerates differences between layers. The slab's free faces can set its gap. The melt's height is fixed by an assumed volume for each oxide, which the added thickness mostly repeats.", "note": "This is one small glass. Its step scatters from glass to glass by 0.6 to 1.2 V, depending on the layer, so only the mean of many is a prediction. A state's shares are of its weight inside VASP's PAW spheres, and another division would give other shares.", "zero_of_the_shifts": "The blank only adds HfO₂ to HfO₂, which should shift nothing, yet its vacuum step lies 0.26 ± 0.05 V from that of the stack with no layer, for an unknown cause. So the zero of these shifts is unsure by about that much, and those from the blank were mostly more negative than the measured ones. This layer's mean shift is negative from the blank and positive from the stack with no layer, so the calculation doesn't show which way it moves a threshold.", "threshold_shift_of_all_cells_V": {"mean": -0.183, "standard_error": 0.09, "cells": 126, "mean_from_the_stack_with_no_layer": 0.083}, "r2SCAN": {"vacuum_step_hafnia_less_silica_eV": -0.723, "slab_gap_eV": 2.092, "highest_filled_state_shares": {"Si": 0.0, "O": 0.9, "Hf": 0.1, "W": 0.0, "Yb": 0.0}, "lowest_empty_state_shares": {"Si": 0.03, "O": 0.24, "Hf": 0.0, "W": 0.73, "Yb": 0.0}, "threshold_shift_V": -0.893, "largest_force_left_eV_per_angstrom": 0.183, "dopants": {"W": {"effective_coordination_number": 4.26, "oxygen_bond_angstrom": 1.824, "share_of_its_oxygens_on_Si": 0.21, "share_of_its_oxygens_on_Hf": 0.61}, "Yb": {"effective_coordination_number": 4.72, "oxygen_bond_angstrom": 2.151, "share_of_its_oxygens_on_Si": 0.4, "share_of_its_oxygens_on_Hf": 0.5}}, "Si_O_Si_bridges": 43, "oxygens_on_one_Si": 10, "O_O_bonds": 0}, "structure_from_the_learned_potentials": {"cell_angstrom": [10.5, 10.5, 30.0], "elements": "Si O Si O O O O O O Si O O O O Si Si O Si O Si O O O O Si O Si Si O O Si O O Si Si Si O O O Si O Si O O O Si Si Si Si O O O O O O O O O O O Si Si O O Si O O Si O O O O Hf O O O O O O O O O O O Hf Hf Hf O Hf O O O O O Hf Hf O O Hf O Hf O O O Hf O O O O Hf Hf O O Hf O O O O Hf Hf O O Hf Hf O O Hf O O Hf O O O Hf Hf O O O Hf O Hf O Hf O O O O O O O O O O O O O O O O O W W W Yb W W W Yb O O O O O", "tags": "11101010110010101110000110000110000010011010110111100110111000100001110011112122211211121222111221212222121122212221211121121112211112211221222211111111111111111111111111111", "positions_angstrom": [[5.07, 8.727, 11.869], [10.349, 0.91, 10.066], [3.934, 6.724, 14.078], [9.895, 1.526, 6.053], [5.837, 3.93, 12.185], [2.95, 8.216, 5.331], [4.529, 7.461, 12.741], [3.954, 6.67, 8.755], [5.849, 1.41, 11.62], [10.447, 0.261, 11.564], [7.539, 0.433, 5.284], [5.524, 9.154, 5.256], [1.651, 7.194, 11.656], [8.316, 4.594, 7.696], [7.877, 9.378, 11.234], [4.426, 3.384, 8.578], [3.303, 1.885, 12.527], [7.223, 4.453, 8.881], [1.737, 2.553, 10.472], [0.412, 2.685, 6.596], [1.203, 8.597, 7.242], [1.874, 0.763, 8.22], [1.94, 2.366, 6.179], [7.307, 5.796, 9.79], [8.268, 6.344, 10.975], [10.326, 4.081, 6.031], [7.068, 9.426, 5.726], [8.041, 10.284, 8.325], [0.317, 2.795, 8.224], [5.071, 8.5, 10.253], [1.81, 2.314, 12.112], [9.375, 7.399, 7.276], [2.1, 6.208, 6.825], [9.219, 7.242, 5.659], [4.06, 9.236, 5.985], [2.875, 1.327, 7.03], [0.578, 1.372, 12.563], [3.12, 4.274, 8.25], [8.546, 5.795, 5.334], [5.967, 2.848, 10.928], [6.608, 9.133, 12.199], [1.636, 7.568, 6.052], [8.432, 7.924, 10.834], [5.764, 4.244, 8.225], [7.255, 3.219, 10.023], [4.655, 1.016, 12.681], [8.265, 1.59, 6.161], [4.017, 8.262, 9.013], [1.397, 8.352, 10.604], [4.576, 3.037, 10.141], [7.557, 10.157, 9.845], [0.289, 7.352, 5.126], [3.415, 0.221, 5.986], [9.528, 5.45, 11.237], [2.646, 8.791, 9.664], [9.588, 9.929, 7.99], [6.533, 8.082, 17.591], [4.216, 9.998, 12.405], [8.987, 10.26, 12.009], [7.849, 1.303, 7.74], [10.303, 8.498, 8.039], [2.657, 5.803, 8.299], [1.469, 5.779, 9.337], [7.112, 9.356, 7.358], [8.732, 4.411, 6.152], [4.313, 8.902, 7.536], [8.168, 8.371, 5.124], [0.972, 1.723, 9.234], [1.062, 9.632, 11.537], [0.138, 8.16, 9.575], [4.19, 2.051, 7.676], [7.878, 3.098, 5.66], [7.711, 10.053, 19.475], [6.432, 2.702, 16.4], [0.587, 5.714, 20.957], [7.837, 8.387, 20.672], [0.704, 4.212, 24.875], [9.11, 9.63, 14.972], [4.206, 4.212, 24.875], [0.705, 9.461, 24.875], [9.457, 1.803, 22.866], [4.916, 3.083, 20.032], [3.424, 7.577, 15.31], [7.706, 9.46, 24.874], [7.904, 2.761, 17.91], [2.235, 7.009, 16.904], [5.66, 7.917, 20.945], [4.207, 9.461, 24.875], [2.487, 6.716, 20.485], [5.956, 9.778, 23.055], [5.954, 1.805, 22.866], [9.457, 9.778, 23.054], [7.744, 4.133, 14.261], [6.068, 6.493, 19.601], [9.742, 5.972, 17.064], [2.455, 8.31, 24.446], [4.202, 7.021, 24.813], [0.235, 4.798, 15.263], [9.457, 3.061, 24.448], [8.852, 9.453, 17.874], [4.206, 5.646, 23.345], [7.708, 4.211, 24.876], [7.708, 7.019, 24.816], [4.207, 1.771, 24.822], [9.447, 7.063, 20.665], [2.455, 4.53, 23.057], [3.704, 8.364, 20.975], [0.393, 7.473, 16.367], [9.457, 4.525, 23.053], [5.956, 3.06, 24.449], [9.457, 8.31, 24.446], [5.759, 9.695, 19.84], [0.706, 7.019, 24.819], [4.207, 0.399, 23.35], [2.45, 7.056, 22.861], [4.494, 5.835, 21.263], [0.707, 1.77, 24.821], [2.844, 7.54, 18.657], [6.203, 4.611, 20.613], [2.188, 9.879, 20.668], [2.458, 1.808, 22.867], [9.583, 3.97, 18.026], [2.391, 1.153, 17.144], [2.456, 3.062, 24.45], [0.896, 8.218, 20.536], [2.848, 0.232, 18.917], [0.896, 4.135, 19.218], [5.957, 4.528, 23.057], [5.957, 7.054, 22.863], [4.797, 1.082, 19.594], [7.839, 5.709, 21.28], [7.974, 3.121, 20.728], [6.75, 1.301, 18.826], [7.707, 0.396, 23.348], [0.705, 5.648, 23.345], [8.845, 1.555, 16.453], [0.26, 3.042, 20.796], [7.706, 1.769, 24.817], [0.707, 0.398, 23.349], [7.78, 5.845, 16.43], [7.708, 5.645, 23.346], [9.459, 7.053, 22.863], [5.956, 8.311, 24.445], [2.457, 9.782, 23.058], [2.73, 4.997, 16.24], [1.49, 3.74, 12.834], [0.982, 5.74, 18.036], [2.856, 5.552, 13.698], [3.733, 0.354, 15.887], [9.266, 1.34, 19.146], [0.792, 0.053, 16.646], [7.359, 6.269, 12.41], [8.896, 6.643, 18.765], [1.991, 2.882, 18.1], [2.104, 2.599, 15.328], [2.754, 4.867, 19.612], [3.903, 0.488, 21.253], [5.356, 1.425, 14.091], [6.472, 10.438, 16.265], [4.976, 5.801, 17.216], [6.572, 5.022, 13.43], [9.318, 1.969, 20.869], [5.405, 1.218, 15.95], [4.037, 4.025, 18.162], [1.839, 4.273, 14.807], [6.585, 6.373, 17.733], [9.486, 10.378, 16.453], [1.057, 5.316, 11.251], [6.768, 4.365, 18.623], [8.077, 0.48, 21.24], [5.303, 5.774, 14.5], [4.388, 1.906, 17.614], [0.6, 0.455, 21.225]]}, "structure_after_r2SCAN": {"cell_angstrom": [10.5, 10.5, 30.0], "elements": "Si O Si O O O O O O Si O O O O Si Si O Si O Si O O O O Si O Si Si O O Si O O Si Si Si O O O Si O Si O O O Si Si Si Si O O O O O O O O O O O Si Si O O Si O O Si O O O O Hf O O O O O O O O O O O Hf Hf Hf O Hf O O O O O Hf Hf O O Hf O Hf O O O Hf O O O O Hf Hf O O Hf O O O O Hf Hf O O Hf Hf O O Hf O O Hf O O O Hf Hf O O O Hf O Hf O Hf O O O O O O O O O O O O O O O O O W W W Yb W W W Yb O O O O O", "tags": "11101010110010101110000110000110000010011010110111100110111000100001110011112122211211121222111221212222121122212221211121121112211112211221222211111111111111111111111111111", "positions_angstrom": [[5.113, 8.688, 11.853], [10.321, 0.926, 10.064], [3.998, 6.663, 14.001], [9.895, 1.526, 6.053], [5.945, 3.867, 12.179], [2.95, 8.216, 5.331], [4.612, 7.378, 12.67], [3.954, 6.67, 8.755], [5.825, 1.343, 11.539], [10.447, 0.268, 11.56], [7.539, 0.433, 5.284], [5.524, 9.154, 5.256], [1.728, 7.256, 11.648], [8.316, 4.594, 7.696], [7.903, 9.344, 11.219], [4.426, 3.384, 8.578], [3.306, 1.816, 12.501], [7.233, 4.42, 8.882], [1.761, 2.506, 10.46], [0.412, 2.685, 6.596], [1.203, 8.597, 7.242], [1.874, 0.763, 8.22], [1.94, 2.366, 6.179], [7.343, 5.732, 9.829], [8.33, 6.311, 10.979], [10.326, 4.081, 6.031], [7.068, 9.426, 5.726], [8.041, 10.284, 8.325], [0.317, 2.795, 8.224], [5.096, 8.503, 10.233], [1.821, 2.27, 12.095], [9.375, 7.399, 7.276], [2.1, 6.208, 6.825], [9.219, 7.242, 5.659], [4.06, 9.236, 5.985], [2.875, 1.327, 7.03], [0.568, 1.37, 12.572], [3.12, 4.274, 8.25], [8.546, 5.795, 5.334], [5.986, 2.801, 10.902], [6.646, 9.094, 12.19], [1.636, 7.568, 6.052], [8.443, 7.89, 10.799], [5.764, 4.244, 8.225], [7.268, 3.153, 9.981], [4.671, 0.97, 12.65], [8.265, 1.59, 6.161], [4.035, 8.262, 9.008], [1.43, 8.394, 10.583], [4.582, 3.067, 10.149], [7.57, 10.14, 9.843], [0.289, 7.352, 5.126], [3.415, 0.221, 5.986], [9.63, 5.464, 11.208], [2.67, 8.825, 9.633], [9.588, 9.929, 7.99], [6.665, 8.158, 17.584], [4.256, 9.934, 12.442], [9.01, 10.216, 11.997], [7.849, 1.303, 7.74], [10.303, 8.498, 8.039], [2.657, 5.803, 8.299], [1.489, 5.811, 9.36], [7.112, 9.356, 7.358], [8.732, 4.411, 6.152], [4.313, 8.902, 7.536], [8.168, 8.371, 5.124], [0.962, 1.714, 9.232], [1.106, 9.685, 11.498], [0.158, 8.181, 9.575], [4.19, 2.051, 7.676], [7.878, 3.098, 5.66], [7.772, 10.056, 19.312], [6.518, 2.716, 16.32], [0.661, 5.716, 20.781], [7.927, 8.401, 20.516], [0.78, 4.209, 24.708], [9.25, 9.72, 14.832], [4.282, 4.209, 24.708], [0.781, 9.458, 24.709], [9.533, 1.8, 22.699], [5.0, 3.117, 19.894], [3.466, 7.538, 15.206], [7.782, 9.457, 24.708], [7.992, 2.794, 17.855], [2.259, 7.053, 16.801], [5.749, 7.99, 20.822], [4.283, 9.458, 24.708], [2.563, 6.738, 20.362], [6.032, 9.775, 22.889], [6.03, 1.802, 22.699], [9.533, 9.774, 22.888], [7.872, 4.047, 14.261], [6.145, 6.534, 19.524], [9.798, 5.998, 16.918], [2.531, 8.307, 24.279], [4.278, 7.018, 24.646], [0.29, 4.778, 15.205], [9.533, 3.058, 24.281], [8.953, 9.461, 17.75], [4.282, 5.643, 23.178], [7.784, 4.208, 24.709], [7.784, 7.016, 24.649], [4.283, 1.768, 24.655], [9.518, 7.072, 20.534], [2.532, 4.527, 22.89], [3.794, 8.371, 20.829], [0.424, 7.505, 16.248], [9.533, 4.522, 22.886], [6.032, 3.057, 24.282], [9.533, 8.307, 24.28], [5.831, 9.74, 19.737], [0.782, 7.016, 24.653], [4.284, 0.396, 23.183], [2.526, 7.053, 22.695], [4.54, 5.811, 21.119], [0.783, 1.767, 24.654], [2.816, 7.622, 18.548], [6.26, 4.654, 20.484], [2.28, 9.879, 20.521], [2.534, 1.805, 22.7], [9.653, 4.0, 17.933], [2.501, 1.17, 17.056], [2.532, 3.059, 24.283], [0.964, 8.223, 20.442], [2.943, 0.258, 18.804], [0.99, 4.169, 19.068], [6.033, 4.525, 22.89], [6.033, 7.051, 22.697], [4.875, 1.124, 19.484], [7.926, 5.699, 21.13], [8.1, 3.116, 20.496], [6.822, 1.314, 18.707], [7.783, 0.393, 23.181], [0.782, 5.644, 23.179], [8.939, 1.631, 16.378], [0.381, 3.033, 20.621], [7.782, 1.766, 24.651], [0.784, 0.395, 23.182], [7.843, 5.931, 16.272], [7.784, 5.642, 23.179], [9.535, 7.05, 22.697], [6.032, 8.308, 24.278], [2.533, 9.779, 22.891], [2.823, 5.014, 16.147], [1.528, 3.698, 12.806], [1.053, 5.722, 17.826], [2.905, 5.512, 13.579], [3.86, 0.313, 15.848], [9.358, 1.301, 18.977], [0.895, 0.106, 16.566], [7.465, 6.212, 12.434], [8.952, 6.639, 18.632], [2.096, 2.907, 17.987], [2.232, 2.572, 15.257], [2.833, 4.95, 19.408], [3.976, 0.488, 21.109], [5.407, 1.449, 14.019], [6.628, 10.433, 16.166], [5.044, 5.902, 17.146], [6.681, 4.946, 13.445], [9.447, 1.938, 20.702], [5.521, 1.209, 15.883], [4.135, 4.074, 18.02], [1.914, 4.254, 14.751], [6.687, 6.426, 17.652], [9.58, 10.44, 16.353], [1.173, 5.35, 11.304], [6.827, 4.422, 18.492], [8.152, 0.482, 21.08], [5.339, 5.689, 14.45], [4.475, 1.937, 17.508], [0.676, 0.456, 21.063]]}, "run_times": ["melt and quench of 2 cells with the learned potential PET-MAD, 64 runs (173 atoms): 2,274 to 6,916 s each on 4 vCPUs (AMD EPYC, Intel Xeon).", "r²SCAN relaxation in VASP, 128 runs (173 atoms): 1,358 to 14,206 s each on 16 vCPUs (AMD EPYC, Intel Xeon).", "HSE06 single point in VASP, 4 runs (173 atoms): 2,264 to 3,886 s each on 16 vCPUs (AMD EPYC, Intel Xeon)."]}